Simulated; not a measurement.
{"formula": "TlCdSnCl5", "space_group": "C2/c", "property": "Bader charges", "method": {"name": "r²SCAN+rVV10, with Bader's analysis of the density", "program": "our DFT code", "known_error": "In our tests on over 100 crystals, our DFT code's and VASP's mean charges of an element differed by 0.01 e in the median, and by about 0.3 e at most, in perchlorates, where our DFT code's match a calculation with all the electrons."}, "notes": ["A Bader charge is not an oxidation state: in a salt it's usually smaller, and in an alloy it also counts how the atoms share the space.", "Our own script averages the atoms' charges, and gives any maximum of the density on a bond between two like atoms of a non-metal or metalloid to those atoms.", "The values leave out spin–orbit coupling.", "The remaining notes are on the crystal's structure and ground state.", "Without spin–orbit coupling, the gap in r²SCAN+rVV10 of a halide of Tl or Pb is typically about 10% too narrow.", "With spin–orbit coupling a gap in r²SCAN+rVV10 is usually too narrow, so it needn't be nearer the real one than the gap without."], "values": {"mean_charges_e": {"Tl": 0.78, "Cd": 1.17, "Sn": 1.36, "Cl": -0.66}, "mean_basin_volumes_Å3": {"Tl": 33.0, "Cd": 20.2, "Sn": 22.6, "Cl": 33.8}}, "structure": {"cell": {"a": 8.916, "b": 12.307, "c": 9.693, "beta": 111.96}, "sites": [["Tl", "4e", 0, 0.3507, 0.25], ["Cd", "4e", 0, 0.6779, 0.25], ["Sn", "4a", 0, 0, 0], ["Cl", "4e", 0, 0.1032, 0.25], ["Cl", "8f", 0.1308, 0.2085, 0.617], ["Cl", "8f", 0.1784, 0.4324, 0.9633]], "relaxed_in": "r²SCAN+rVV10", "starting_structure": "a calculated one from the Alexandria database"}, "ground_state": {"method": "r²SCAN+rVV10", "program": "our DFT code", "energy_above_hull_meV_per_atom": 99, "magnetic_order": "none"}, "run_times": {"this_property": ["Our DFT code, r²SCAN+rVV10 single point with Bader charges (16 atoms, 84 k-points): 20 s on 16 vCPUs (Intel Xeon)."]}}